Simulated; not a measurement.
{"formula": "Zr2TiSnO8", "space_group": "P2", "property": "infrared spectrum", "method": {"name": "r²SCAN, from the harmonic vibrations at Γ and the Born charges", "program": "dft", "known_error": "In our tests of r²SCAN on 200 measured infrared and Raman lines of 41 crystals, half of the frequencies were within 1.6% and nine in ten within 7%, soft ones worst, but no intensity was compared with a measurement."}, "notes": ["By symmetry, the optical modes are 15A + 18B, seen in both Raman and infrared spectra.", "Only a few kinds of bond are examined in naming a mode's motion, so it may also stretch others.", "The lines are at their harmonic, transverse frequencies. Stability away from Γ wasn't calculated. Intensities are areas, averaged over directions and for a mole of the formula as it's written. A relative one has the largest as 100. Brackets give the direction of the field that is absorbed. Only the main shares of the kinetic energy are given.", "The values leave out spin–orbit coupling.", "The remaining notes are on the crystal's structure and ground state.", "In a wide-gap oxide of Ti, V, Nb, Ta, Mo or W, the gap in r²SCAN is typically 0 to 15% below the measured edge of absorption, by our tests."], "caution": "Some of these results are doubtful; see the notes after them.", "values": {"infrared_active_lines": 33, "strongest_line_cm-1": 440, "its_intensity_km_per_mol": 2210, "total_intensity_km_per_mol": 16706, "highest_polar_longitudinal_frequency_cm-1": 788, "lines": [{"frequency_cm-1": 132, "symmetry": "A (∥ b)", "relative_intensity": 0, "raman_active": true, "kinetic_energy": "Zr 69%"}, {"frequency_cm-1": 140, "symmetry": "B (⊥ b)", "relative_intensity": 1, "raman_active": true, "kinetic_energy": "Zr 48%, Sn 30%"}, {"frequency_cm-1": 151, "symmetry": "B (⊥ b)", "relative_intensity": 38, "raman_active": true, "kinetic_energy": "O 74%, Sn 16%"}, {"frequency_cm-1": 165, "symmetry": "B (⊥ b)", "relative_intensity": 8, "raman_active": true, "kinetic_energy": "Zr 42%, O 29%, Sn 24%"}, {"frequency_cm-1": 182, "symmetry": "B (⊥ b)", "relative_intensity": 7, "raman_active": true, "kinetic_energy": "O 53%, Zr 36%"}, {"frequency_cm-1": 204, "symmetry": "B (⊥ b)", "relative_intensity": 9, "raman_active": true, "kinetic_energy": "O 48%, Zr 34%, Sn 17%"}, {"frequency_cm-1": 232, "symmetry": "A (∥ b)", "relative_intensity": 7, "raman_active": true, "kinetic_energy": "Sn 44%, O 22%, Zr 18%"}, {"frequency_cm-1": 238, "symmetry": "B (⊥ b)", "relative_intensity": 10, "raman_active": true, "kinetic_energy": "Zr 40%, Ti 27%, O 24%"}, {"frequency_cm-1": 239, "symmetry": "B (⊥ b)", "relative_intensity": 37, "raman_active": true, "kinetic_energy": "O 43%, Ti 35%"}, {"frequency_cm-1": 263, "symmetry": "A (∥ b)", "relative_intensity": 45, "raman_active": true, "kinetic_energy": "Zr 47%, O 46%"}, {"frequency_cm-1": 282, "symmetry": "A (∥ b)", "relative_intensity": 0, "raman_active": true, "kinetic_energy": "O 84%"}, {"frequency_cm-1": 288, "symmetry": "B (⊥ b)", "relative_intensity": 79, "raman_active": true, "kinetic_energy": "O 65%, Ti 21%"}, {"frequency_cm-1": 315, "symmetry": "A (∥ b)", "relative_intensity": 41, "raman_active": true, "kinetic_energy": "O 70%, Ti 26%"}, {"frequency_cm-1": 317, "symmetry": "B (⊥ b)", "relative_intensity": 9, "raman_active": true, "kinetic_energy": "O 97%"}, {"frequency_cm-1": 335, "symmetry": "A (∥ b)", "relative_intensity": 3, "raman_active": true, "kinetic_energy": "O 77%, Ti 20%"}, {"frequency_cm-1": 365, "symmetry": "B (⊥ b)", "relative_intensity": 17, "raman_active": true, "kinetic_energy": "Zr 33%, Ti 28%, O 25%"}, {"frequency_cm-1": 379, "symmetry": "A (∥ b)", "relative_intensity": 4, "raman_active": true, "kinetic_energy": "O 96%"}, {"frequency_cm-1": 380, "symmetry": "B (⊥ b)", "relative_intensity": 52, "raman_active": true, "kinetic_energy": "O 58%, Zr 17%"}, {"frequency_cm-1": 401, "symmetry": "A (∥ b)", "relative_intensity": 5, "raman_active": true, "kinetic_energy": "O 95%"}, {"frequency_cm-1": 425, "symmetry": "B (⊥ b)", "relative_intensity": 88, "raman_active": true, "kinetic_energy": "O 82%"}, {"frequency_cm-1": 433, "symmetry": "B (⊥ b)", "relative_intensity": 9, "raman_active": true, "kinetic_energy": "O 86%"}, {"frequency_cm-1": 440, "symmetry": "A (∥ b)", "relative_intensity": 100, "raman_active": true, "kinetic_energy": "O 91%", "motion": "stretches Ti–O"}, {"frequency_cm-1": 466, "symmetry": "B (⊥ b)", "relative_intensity": 9, "raman_active": true, "kinetic_energy": "O 92%"}, {"frequency_cm-1": 492, "symmetry": "A (∥ b)", "relative_intensity": 0, "raman_active": true, "kinetic_energy": "O 91%"}, {"frequency_cm-1": 502, "symmetry": "B (⊥ b)", "relative_intensity": 90, "raman_active": true, "kinetic_energy": "O 85%"}, {"frequency_cm-1": 525, "symmetry": "B (⊥ b)", "relative_intensity": 69, "raman_active": true, "kinetic_energy": "O 93%"}, {"frequency_cm-1": 541, "symmetry": "A (∥ b)", "relative_intensity": 2, "raman_active": true, "kinetic_energy": "O 95%"}, {"frequency_cm-1": 579, "symmetry": "A (∥ b)", "relative_intensity": 2, "raman_active": true, "kinetic_energy": "O 96%"}, {"frequency_cm-1": 618, "symmetry": "B (⊥ b)", "relative_intensity": 4, "raman_active": true, "kinetic_energy": "O 89%", "motion": "stretches Ti–O"}, {"frequency_cm-1": 637, "symmetry": "B (⊥ b)", "relative_intensity": 4, "raman_active": true, "kinetic_energy": "O 94%"}, {"frequency_cm-1": 638, "symmetry": "A (∥ b)", "relative_intensity": 0, "raman_active": true, "kinetic_energy": "O 100%"}, {"frequency_cm-1": 683, "symmetry": "A (∥ b)", "relative_intensity": 6, "raman_active": true, "kinetic_energy": "O 99%"}, {"frequency_cm-1": 774, "symmetry": "A (∥ b)", "relative_intensity": 0, "raman_active": true, "kinetic_energy": "O 97%"}]}, "structure": {"cell": {"a": 4.824, "b": 5.693, "c": 5.15, "beta": 90.73}, "sites": [["Zr", "1a", 0, 0, 0], ["Zr", "1d", 0.5, 0.1359, 0.5], ["Ti", "1b", 0, 0.6456, 0.5], ["Sn", "1c", 0.5, 0.5064, 0], ["O", "2e", 0.2189, 0.9277, 0.6696], ["O", "2e", 0.2297, 0.7189, 0.1882], ["O", "2e", 0.2558, 0.4471, 0.6658], ["O", "2e", 0.2825, 0.2262, 0.1675]], "relaxed_in": "r²SCAN", "starting_structure": "a calculated one from the Materials Project"}, "ground_state": {"method": "r²SCAN", "program": "dft", "energy_above_hull_meV_per_atom": 52, "magnetic_order": "none"}, "notes_on_the_results": {"notes": ["The second strongest line, at 502 cm⁻¹, is 90% as strong as the strongest, so a small error could make them change places.", "The Born charges, as means over directions and each element's atoms, are 5.58 for Zr, 5.40 for Ti, 4.78 for Sn and −2.67 for O. A line's dipole needn't follow from the mean Born charges, since their principal values run from −4.47 to −1.26 for O."]}, "run_times": {"this_property": ["r²SCAN DFPT Γ-point phonons, permittivity and Born charges with their ground state (12 atoms, 72 k-points, further k-points of its own for the field's response): 5 s on one H100 GPU."]}}